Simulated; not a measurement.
{"formula": "Bi3AsS6", "space_group": "P2_1/m", "property": "relaxed structure and formation energy", "method": {"name": "r²SCAN+rVV10", "program": "dft", "known_error": "On layered crystals in our tests, it missed measured formation enthalpies by 0.08 eV per atom and volumes by 1.9% on average. Its competing phases and elements may have used any of our builds. Put on one zero, their energies agreed within 0.13 meV per atom in nine of ten, but about one magnetic run in fifty ended in another state."}, "notes": ["The values with spin–orbit coupling rest on a further run, with no atom moved. All the others leave it out. In our tests on four compounds of Pb, formation energies lay 0.12 eV per atom below measured enthalpies on average without the coupling, and 0.03 below with it.", "The hull is built from a list of measured and predicted phases of these elements, in the same method. Most of those were relaxed by a learned potential and then loosely by DFT, which in a few left the potential's cell as it was.", "Without spin–orbit coupling, which lowers free atoms of Tl, Pb, Bi and Po, the cohesive energy is too high.", "A label such as Bi1 counts that element's sites, in the structure's order.", "The formation energy is relative to rhombohedral Bi, grey As and orthorhombic S₈.", "Our list of phases has no other structure of this formula, so none was compared.", "Its two gaps alone don't show whether spin–orbit coupling has inverted the bands.", "Without spin–orbit coupling, the gap in r²SCAN+rVV10 of a compound of Pb, Bi or Po can be far wider than the real one, as it is in PbTe and Bi₂Te₃."], "caution": "Some of these results are doubtful; see the notes after them.", "structure": {"cell": {"a": 11.838, "b": 3.875, "c": 11.789, "beta": 108.04}, "sites": [["Bi", "2e", 0.0411, 0.25, 0.3344], ["Bi", "2e", 0.4315, 0.25, 0.8499], ["Bi", "2e", 0.6553, 0.25, 0.5718], ["As", "2e", 0.8092, 0.25, 0.0406], ["S", "2e", 0.0577, 0.25, 0.8986], ["S", "2e", 0.2282, 0.25, 0.2622], ["S", "2e", 0.3945, 0.25, 0.0667], ["S", "2e", 0.4352, 0.25, 0.6079], ["S", "2e", 0.7528, 0.25, 0.2061], ["S", "2e", 0.8723, 0.25, 0.5096]], "relaxed_in": "r²SCAN+rVV10", "before_relaxation": {"source": "a calculated one from the Alexandria database", "space_group": "P2_1/m", "cell": {"a": 12.021, "b": 3.93, "c": 12.296, "beta": 108.16}, "sites": [["Bi", "2e", 0.0432, 0.25, 0.3404], ["Bi", "2e", 0.4403, 0.25, 0.8507], ["Bi", "2e", 0.6532, 0.25, 0.5599], ["As", "2e", 0.8029, 0.25, 0.0594], ["S", "2e", 0.0655, 0.25, 0.8814], ["S", "2e", 0.2345, 0.25, 0.2804], ["S", "2e", 0.3885, 0.25, 0.0522], ["S", "2e", 0.446, 0.25, 0.613], ["S", "2e", 0.7401, 0.25, 0.2154], ["S", "2e", 0.8756, 0.25, 0.5091]]}}, "values": {"formation_energy_eV_per_atom": -0.313, "energy_above_hull_meV_per_atom": 71, "cohesive_energy_eV_per_atom": 3.23, "band_gap_eV": 0.68, "gap_is_direct": false, "least_direct_gap_eV": 0.81, "density_g_per_cm3": 5.78, "volume_Å3_per_atom": 25.71, "magnetic_order": "none", "formation_energy_with_spin_orbit_eV_per_atom": -0.218, "band_gap_with_spin_orbit_eV": 0.6, "least_direct_gap_with_spin_orbit_eV": 0.7, "dimensions_of_bonding": 2, "is_polar": false, "nearest_neighbours_Å": {"As–S": 2.25, "Bi–S": 2.61}, "neighbours": {"Bi1": "7 S (3 at 2.61 to 2.65 and 4 at 3.27 to 3.29 Å) [BiS₃ trigonal pyramid]", "Bi2 and Bi3": "6 S at 2.72 to 2.88 Å [BiS₆ octahedron, angles 83 to 100°]", "As": "3 S (1 at 2.25 and 2 at 2.46 Å) [AsS₃ trigonal pyramid]", "S1": "2 As at 2.46 Å (104° apart) and 2 Bi at 3.27 Å", "S2": "3 Bi (1 at 2.61 and 2 at 2.80 Å)", "S3": "3 Bi (1 at 2.72 and 2 at 2.78 Å)", "S4": "4 Bi (1 at 2.77, 2 at 2.83 and 1 at 2.87 Å)", "S5": "1 As at 2.25 Å and 3 Bi (2 at 2.84 and 1 at 3.28 Å)", "S6": "4 Bi (2 at 2.65, 1 at 2.88 and 1 at 3.29 Å)"}, "shortest_distances_of_other_pairs_Å": {"Bi–Bi": 3.88}, "lowest_mixture_of_other_formulas": [{"formula": "Bi2S3", "space_group": "Pnma", "share_of_atoms": 0.75, "formation_energy_eV_per_atom": -0.454, "structure_is_from": "the Materials Project"}, {"formula": "As2S3", "space_group": "P2_1/c", "share_of_atoms": 0.25, "formation_energy_eV_per_atom": -0.172, "structure_is_from": "the Materials Project"}], "energy_above_that_mixture_meV_per_atom": 71}, "notes_on_the_results": {"notes": ["DFT reaches this structure both by itself and after a learned potential has taken the relaxation's first steps. Its relaxation looked for no distortion of lower symmetry, except any that an order of spins or orbitals brings. A separate calculation of its harmonic phonons, in the same method, gave an imaginary mode. That may mean that the crystal would distort at 0 K. These values are for the structure as given.", "With a gap as narrow as this crystal's, r²SCAN+rVV10 can put the wrong valley lowest, as it does in Ge.", "Through its 7 S, Bi1 shares a face with 1 As, edges with 6 Bi, and corners with 3 Bi and 2 As. Through its 6 S, Bi2 shares edges with 4 Bi, and corners with 5 Bi (Bi–S–Bi 117 to 136°) and 2 As. Through its 6 S, Bi3 shares edges with 6 Bi, and corners with 4 Bi (Bi–S–Bi 117 to 157°). Through its 3 S, As shares a face with 1 Bi, and corners with 4 Bi and 2 As (As–S–As 104°).", "The strongest bonds, judged by their lengths, form layers, and the shortest contact between those is Bi–S at 3.27 Å. The longer bonds between the layers would make it count as three-dimensional if all were about 0.1 Å shorter, so calling it layered says little about how firmly the layers hold.", "No moments survive from a start with parallel spins.", "The band gap is indirect, from a point near k = (0.52, 0.16, −0.3) to Γ. The least direct gap lies at a point near k = (0.18, 0, 0.03). Here k is in the reciprocal axes of the conventional cell."]}, "run_times": {"relaxation_and_ground_state": ["The learned potential PET-MAD, first guess at the structure, which DFT may not use (20 atoms): 16 s on 4 vCPUs (AMD EPYC).", "r²SCAN+rVV10 single point, 2 runs (20 atoms, 18 k-points, spin-polarised): 8 to 10 s each on 16 vCPUs (AMD EPYC).", "r²SCAN+rVV10 single point (20 atoms, 32 k-points): 28 s on 4 vCPUs (AMD EPYC).", "r²SCAN+rVV10 relaxation, 4 runs (20 atoms): from 8 s (18 k-points, 9 steps) to 29 s (32 k-points, 11 steps) on 16 vCPUs, summing to 59 s.", "r²SCAN+rVV10 single point with band energies, 3 runs (20 atoms, 48 k-points): from 11 s (bands at 37 k-points) to 16 s (bands at 101 k-points) on 16 vCPUs, summing to 40 s.", "r²SCAN+rVV10+SOC single point with band energies, 2 runs (20 atoms, 32 k-points): 26 s (bands at 14 k-points) and 27 s (with a search for the band edges over many further k-points) on 16 vCPUs (AMD EPYC).", "Together these used 48 vCPU-minutes."]}}